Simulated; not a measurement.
{"formula": "Ti12In3Sn", "space_group": "Pmmm", "property": "a calculation that gave no result", "of": {"calculation": "magnetocrystalline anisotropy", "settings": {"functional": "r2SCAN", "self-consistent": false}}, "method": {"name": "magnetocrystalline anisotropy, for the crystal as relaxed in r²SCAN", "program": "dft"}, "notes": ["The remaining notes are on the crystal's structure and ground state.", "r²SCAN can give a metal moments that are too large, or that the real one lacks, and can choose the wrong order."], "caution": "The crystal's structure or ground state is in some doubt; see the notes after the results.", "structure": {"cell": {"a": 5.28, "b": 5.276, "c": 10.556}, "sites": [["Ti", "2i", 0.2497, 0, 0], ["Ti", "2j", 0.2502, 0, 0.5], ["Ti", "2r", 0, 0.5, 0.1248], ["Ti", "2r", 0, 0.5, 0.3752], ["Ti", "4v", 0.5, 0.25, 0.2501], ["In", "1f", 0.5, 0.5, 0], ["In", "2q", 0, 0, 0.2504], ["Sn", "1h", 0.5, 0.5, 0.5]], "relaxed_in": "r²SCAN", "starting_structure": "a calculated one from the Alexandria database"}, "ground_state": {"method": "r²SCAN", "program": "dft", "energy_above_hull_meV_per_atom": 14, "magnetic_order": "ferromagnetic", "kind_of_order_is_decided_in_this_method": false}, "notes_on_the_results": {"notes": ["The anisotropy is not settled, since the spins' response to spin–orbit coupling could not be solved.", "The remaining notes are on the crystal's structure and ground state.", "The magnetic order is undecided, since the lowest states are too close to rank with confidence."]}, "run_times": {"this_calculation": ["r²SCAN single point with force-theorem magnetic anisotropy, stopped by an error (16 atoms, 128 k-points, spin-polarised): 1.8 min on 16 vCPUs (AMD EPYC)."]}}